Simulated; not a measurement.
{"formula": "CeNiC2", "space_group": "Amm2", "property": "a calculation that gave no result", "of": "relaxed structure and ground state", "method": {"name": "optB88-vdW", "program": "VASP 6.6.1", "in_general": "The crystal is relaxed with density functional theory in VASP, a plane-wave PAW code, using optB88-vdW, a nonlocal van der Waals functional, with spin. DFT starts from a learned potential's guess (PET-MAD or PET-OMat) where that lies near the starting structure, and from the starting structure too where the guess goes far. A few collinear magnetic orders are tried wherever a moment survives, and the relaxation keeps the starting symmetry unless such an order lowers it. All this is at 0 K, for perfectly ordered crystals, without zero-point energy, spin–orbit coupling or a Hubbard U. VASP gives the energies, forces and stresses, and our own optimiser moves the atoms and the cell, with the stress corrected for the finite cutoff."}, "notes": ["Its times may leave out other runs that it had begun."], "structure": {"relaxed_in": null, "starting_structure": "a calculated one from the Materials Project", "before_relaxation": {"space_group": "Amm2", "cell": {"a": 3.863, "b": 4.509, "c": 6.059}, "sites": [["Ce", "2a", 0, 0, 0], ["Ni", "2b", 0.5, 0, 0.3945], ["C", "4e", 0.5, 0.1526, 0.7037]]}}, "notes_on_the_results": {"notes": ["The electrons settled in another state when the bands were calculated."]}, "run_times": {"this_calculation": ["VASP, optB88-vdW single point, 13 runs: from 76 s (4 atoms, 105 k-points, spin-polarised, light settings) to 43 min (8 atoms, 1,080 k-points, spin-polarised) on 16 vCPUs (AMD EPYC), summing to 1.8 h.", "VASP, optB88-vdW single point, 4 runs (16 atoms, spin-polarised, light settings): from 3.7 min to 46 min (both of those: 120 k-points) on 32 vCPUs, summing to 69 min.", "The learned potential PET-OMat, finite-difference Hessian to precondition DFT's relaxation, 4 runs: from 9 s to 12 s (both of those: 4 atoms) on 4 vCPUs (AMD EPYC), summing to 41 s.", "VASP, optB88-vdW relaxation, 4 runs (spin-polarised): from 7.6 min (8 atoms, 192 k-points, 3 steps) to 26 min (4 atoms, 384 k-points, 4 steps) on 16 vCPUs, summing to 59 min.", "VASP, optB88-vdW single point with band energies (8 atoms, 1,080 k-points, bands at 184 k-points, spin-polarised): 88 min on 16 vCPUs (AMD EPYC).", "Together these used 106 vCPU-hours."]}}